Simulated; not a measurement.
{"formula": "Sr2In5Sn4", "space_group": "C2/m", "property": "plasma frequency and Fermi velocity", "method": {"name": "r²SCAN", "program": "The DFT code and BoltzTraP2 26.3.1", "known_error": "In our tests on 28 metals, its plasma frequencies missed the measured ones by 13% in the median and were mostly too high, most of all in the magnets Fe and FeSn, at 1.7 and 2.6 times the measured."}, "notes": ["BoltzTraP2 interpolated the bands from 11822 irreducible k-points. The sums over the Fermi surface are at 300 K, without spin–orbit coupling. The plasma frequency is Drude's, unscreened. All electrons are taken to have one mean free path λ, which isn't calculated. Correlations that make electrons heavier are left out.", "The remaining notes are on the crystal's structure and ground state.", "r²SCAN puts grey tin, the reference for Sn, about 0.1 eV per atom too far below white tin, the metal (against the real difference in Mehl et al., arXiv:2010.07168). So a metal's formation energy can be about 0.1 eV too high for each Sn atom, as our fit to measured intermetallics also finds, with a wide scatter. That changes its energy above the hull only where elemental Sn is a competing phase."], "structure": {"cell": {"a": 12.931, "b": 6.351, "c": 8.496, "beta": 111.71}, "sites": [["Sr", "4i", 0.1942, 0, 0.8082], ["In", "2a", 0, 0, 0], ["In", "8j", 0.0891, 0.2464, 0.4138], ["Sn", "4i", 0.2481, 0, 0.2854], ["Sn", "4i", 0.4449, 0, 0.1258]], "relaxed_in": "r²SCAN", "starting_structure": "a calculated one from the Alexandria database"}, "values": {"plasma_frequency_eV": 3.91, "rms_fermi_velocity_1e5_m_per_s": 6.76, "resistivity_times_mean_free_path_1e-16_ohm_m2": 23.1, "lowest_plasma_frequency_eV": 3.12, "highest_plasma_frequency_eV": 4.7, "resistivity_times_mean_free_path_along_best_axis_1e-16_ohm_m2": 17.7, "resistivity_times_mean_free_path_along_worst_axis_1e-16_ohm_m2": 32.4}, "ground_state": {"method": "r²SCAN", "program": "dft", "energy_above_hull_meV_per_atom": 77, "magnetic_order": "none"}, "notes_on_the_results": {"notes": ["The plasma frequency is 4.70 eV at 6° from [10−1], 3.74 along b and 3.12 at 19° from [101], with a root mean square of 3.91. On their own k-mesh, these sums have 0.38 states per eV and atom at the Fermi level.", "The resistivity times λ is 17.7 × 10⁻¹⁶ Ω m² at 5° from [10−1], 23.5 along b and 32.4 at 20° from [101], with a harmonic mean of 23.1."]}, "run_times": {"this_property": ["r²SCAN single point with band energies, 16 runs (11 atoms, 144 k-points): from 14 s (bands at 72 k-points) to 99 s (bands at 2,364 k-points) on 16 vCPUs (AMD EPYC), summing to 15 min.", "BoltzTraP2, band interpolation and Boltzmann transport, 4 runs (11 atoms, 6 bands): from 4 s (72 irreducible k-points) to 15 s (1,513 irreducible k-points) on 4 vCPUs (AMD EPYC), summing to 31 s.", "BoltzTraP2, band interpolation and Boltzmann transport, 2 runs (11 atoms, 6 bands): 42 s (4,016 irreducible k-points) and 6.6 min (11,822 irreducible k-points) on 32 vCPUs.", "Together these used 7.9 vCPU-hours."]}}